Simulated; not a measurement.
{"material": "monolayer MoSe₂ on NiTe₂", "family": "contacts to monolayer semiconductors", "design": {"channel": "MoSe2", "contact": "NiTe2", "face": null}, "system": "monolayer MoSe₂ on NiTe₂", "channel": "MoSe₂", "contact": "NiTe₂", "contact_structure": "1T", "contact_face": "(0001)", "method": "One unstrained sheet on a slab of the contact, relaxed in r²SCAN+rVV10 by our DFT code, with 0.1 eV of Gaussian smearing, from a structure that the learned potential PET-MAD had chosen and relaxed. The free sheet's HSE06 band edges, with spin–orbit shifts from r²SCAN in VASP, are placed by the electrostatic potential at the sheet's innermost atoms. The values are the cells' weighted mean.", "check_against_measurements": {"summary": "Against published spectra of 18 monolayers on clean conductors (such as those of Bruix et al.), hole barriers were 0.20 eV off (root mean square, and 0.64 at worst), and the change from one channel to another 0.13 eV off, while three monolayer transistors' electron barriers (Xing et al. and Liu et al.) were 0.16 to 0.63 eV under the calculated ones. The change from one contact to another is much less sure: in those spectra it was 0.23 eV off, no better than predicting no change (0.20), and in devices, mostly of thicker flakes that were calculated as one sheet, it was 0.34 eV off against 0.42, a gain that rests on one laboratory's series, with only 5 of 14 large calculated changes measured at half their size or more. One more measured contact gave no result, as its relaxation didn't settle. A later comparison, with one spectrum each of MoSSe, WSSe, PtTe₂, phosphorene, arsenene and PbI₂ (such as that of Sakano et al.), was worse: their hole barriers were 0.38 eV off (0.73 for phosphorene), and a change of channel 0.41 eV, against 0.73 for predicting none. Beyond those, only the dichalcogenides of Mo and W, PtSe₂, InSe and GaSe were compared. The other properties, the metallic compounds and most of the other contacts weren't.", "properties": {"electron barrier": {"bar": "missed, with an error of 0.23 eV in a change of contact in spectra, against 0.20 for predicting no change, though it met the bar in devices and, over all the spectra, for a change of channel", "least_change_taken_as_resolved": "0.45 eV"}, "hole barrier": {"bar": "missed, with an error of 0.23 eV in a change of contact in spectra, against 0.20 for predicting no change, though it met the bar in devices and, over all the spectra, for a change of channel", "least_change_taken_as_resolved": "0.45 eV"}}, "failed": {"a barrier's change between two contacts, against spectra": "an error in a change of 0.23 eV, against a bar of 0.40 and 0.20 for predicting no change, though it beat that against devices"}}, "limits": "This is an ideal, clean and static contact to an undoped sheet, unlike a metal that is evaporated straight onto one. The free sheet's edges are moved rigidly, which leaves out the contact's screening of the gap and the mixing of their states. Barriers read from transistors can be far lower. Only pure Fe, Co and Ni have spin, and no charge density wave is looked for, though a contact's free top layer can relax into one. The sheet can shift one thin slab's work function by up to about 0.3 eV.", "definitions": "The electron barrier is the sheet's conduction edge less the Fermi level, and the hole barrier the Fermi level less its valence edge. The spacing is between the two facing planes of atoms. The work of separation parts the two without letting either relax.", "free_sheet": {"structure": "2H", "lattice_A": [3.304, 3.304], "ionisation_energy_eV": 5.622, "electron_affinity_eV": 3.817}, "values": {"electron_barrier_eV": 0.807, "hole_barrier_eV": 0.998, "work_function_of_slab_underside_eV": 4.666, "vacuum_level_change_on_adding_sheet_eV": -0.036, "rigid_work_of_separation_J_per_m2": 0.3, "spacing_between_outer_planes_A": 3.52}, "cells": [{"contact_thickness": "2 layers", "contact_strains": [-0.0093, -0.0093], "area_A2": 37.81, "weight": 0.77, "values": {"electron_barrier_eV": 0.817, "hole_barrier_eV": 0.989, "work_function_of_slab_underside_eV": 4.667, "vacuum_level_change_on_adding_sheet_eV": -0.027, "rigid_work_of_separation_J_per_m2": 0.298, "spacing_between_outer_planes_A": 3.536}, "largest_force_eV_per_A": 0.008, "structure_from_learned_potential": {"cell_A": [[6.607, 0.0, 0.0], [-3.304, 5.722, 0.0], [0.0, 0.0, 29.048]], "symbols": ["Mo", "Se", "Se", "Mo", "Se", "Se", "Mo", "Se", "Se", "Mo", "Se", "Se", "Te", "Te", "Te", "Ni", "Ni", "Ni", "Te", "Te", "Te", "Te", "Te", "Te", "Ni", "Ni", "Ni", "Te", "Te", "Te"], "positions_A": [[-0.258, 0.723, 20.389], [-0.259, 2.631, 22.047], [-0.259, 2.625, 18.736], [-1.907, 3.591, 20.391], [-1.907, 5.497, 22.047], [-1.9, 5.497, 18.734], [3.048, 0.73, 20.39], [3.044, 2.639, 22.045], [3.042, 2.647, 18.744], [1.388, 3.594, 20.39], [1.393, 5.498, 22.048], [1.392, 5.5, 18.728], [-0.0, 0.0, 15.194], [3.33, 1.889, 15.18], [0.02, 3.833, 15.192], [1.113, 1.906, 13.855], [-2.189, 3.815, 13.853], [4.42, -0.003, 13.829], [-1.084, 1.913, 12.528], [2.22, 3.808, 12.528], [2.21, 0.001, 12.529], [0.0, 0.0, 9.664], [3.304, 1.907, 9.664], [0.0, 3.815, 9.664], [1.101, 1.907, 8.354], [-2.202, 3.815, 8.354], [4.405, 0.0, 8.354], [-1.101, 1.907, 7.0], [2.202, 3.815, 7.0], [2.202, 0.0, 7.0]]}, "structure_after_dft": {"cell_A": [[6.607, 0.0, 0.0], [-3.304, 5.722, 0.0], [0.0, 0.0, 29.048]], "symbols": ["Mo", "Se", "Se", "Mo", "Se", "Se", "Mo", "Se", "Se", "Mo", "Se", "Se", "Te", "Te", "Te", "Ni", "Ni", "Ni", "Te", "Te", "Te", "Te", "Te", "Te", "Ni", "Ni", "Ni", "Te", "Te", "Te"], "positions_A": [[-0.263, 0.731, 20.328], [-0.264, 2.64, 21.986], [-0.265, 2.635, 18.671], [-1.913, 3.599, 20.329], [-1.912, 5.506, 21.986], [-1.908, 5.505, 18.668], [3.041, 0.74, 20.328], [3.038, 2.649, 21.985], [3.036, 2.654, 18.678], [1.383, 3.601, 20.329], [1.387, 5.507, 21.986], [1.385, 5.508, 18.663], [-0.01, -0.006, 15.141], [3.324, 1.876, 15.125], [0.025, 3.826, 15.137], [1.111, 1.899, 13.809], [-2.191, 3.808, 13.814], [4.418, -0.01, 13.778], [-1.087, 1.905, 12.508], [2.218, 3.801, 12.505], [2.208, -0.009, 12.51], [0.0, 0.0, 9.77], [3.304, 1.907, 9.77], [0.0, 3.815, 9.77], [1.101, 1.907, 8.476], [-2.202, 3.815, 8.476], [4.405, 0.0, 8.476], [-1.101, 1.907, 7.136], [2.202, 3.815, 7.136], [2.202, 0.0, 7.136]]}}, {"contact_thickness": "2 layers", "contact_strains": [0.0312, 0.0312], "area_A2": 122.88, "weight": 0.23, "values": {"electron_barrier_eV": 0.776, "hole_barrier_eV": 1.029, "work_function_of_slab_underside_eV": 4.661, "vacuum_level_change_on_adding_sheet_eV": -0.063, "rigid_work_of_separation_J_per_m2": 0.308, "spacing_between_outer_planes_A": 3.469}, "largest_force_eV_per_A": 0.011, "structure_from_learned_potential": {"cell_A": [[-3.304, 11.444, 0.0], [-8.259, -8.583, 0.0], [0.0, 0.0, 28.551]], "symbols": ["Mo", "Se", "Se", "Mo", "Se", "Se", "Mo", "Se", "Se", "Mo", "Se", "Se", "Mo", "Se", "Se", "Mo", "Se", "Se", "Mo", "Se", "Se", "Mo", "Se", "Se", "Mo", "Se", "Se", "Mo", "Se", "Se", "Mo", "Se", "Se", "Mo", "Se", "Se", "Mo", "Se", "Se", "Te", "Te", "Te", "Te", "Te", "Te", "Te", "Te", "Te", "Ni", "Ni", "Ni", "Ni", "Ni", "Ni", "Ni", "Ni", "Ni", "Te", "Te", "Te", "Te", "Te", "Te", "Te", "Te", "Te", "Te", "Te", "Te", "Te", "Te", "Te", "Te", "Te", "Te", "Ni", "Ni", "Ni", "Ni", "Ni", "Ni", "Ni", "Ni", "Ni", "Te", "Te", "Te", "Te", "Te", "Te", "Te", "Te", "Te"], "positions_A": [[-7.723, -6.454, 19.858], [-7.724, -4.554, 21.523], [-7.71, -4.539, 18.21], [-9.374, -3.597, 19.867], [-9.383, -1.696, 21.533], [-9.356, -1.689, 18.22], [-11.025, -0.736, 19.866], [-11.029, 1.171, 21.524], [-11.024, 1.17, 18.21], [-6.065, -3.594, 19.878], [-6.068, -1.694, 21.551], [-6.057, -1.676, 18.246], [-7.722, -0.739, 19.896], [-7.734, 1.175, 21.548], [-7.719, 1.158, 18.24], [-9.379, 2.125, 19.872], [-9.38, 4.038, 21.52], [-9.373, 4.026, 18.206], [-4.415, -0.726, 19.9], [-4.418, 1.185, 21.55], [-4.436, 1.179, 18.245], [-6.08, 2.13, 19.895], [-6.077, 4.048, 21.533], [-6.081, 4.023, 18.219], [-7.727, 4.991, 19.866], [-7.717, 6.896, 21.527], [-7.716, 6.906, 18.214], [-1.113, -0.727, 19.868], [-1.112, 1.18, 21.522], [-1.128, 1.184, 18.208], [-2.771, 2.135, 19.876], [-2.772, 4.042, 21.526], [-2.775, 4.037, 18.212], [-4.425, 4.992, 19.867], [-4.419, 6.897, 21.523], [-4.419, 6.9, 18.208], [-6.067, 7.856, 19.87], [-6.058, 9.758, 21.536], [-6.078, 9.778, 18.224], [-2.214, 7.656, 14.764], [-4.93, 4.778, 14.766], [-1.093, 3.81, 14.758], [-7.702, 1.95, 14.752], [-3.817, 0.94, 14.75], [0.012, 0.009, 14.753], [-6.636, -1.913, 14.747], [-6.061, 8.561, 14.76], [-8.82, 5.724, 14.754], [-2.741, 5.415, 13.51], [-5.483, 2.547, 13.518], [-1.639, 1.589, 13.489], [-8.265, -0.297, 13.515], [-4.408, -1.284, 13.517], [-3.862, 9.223, 13.503], [-7.161, -4.132, 13.49], [-6.602, 6.347, 13.506], [-9.356, 3.506, 13.486], [-8.804, -2.523, 12.265], [-3.289, 3.191, 12.265], [-7.703, -6.352, 12.241], [-6.052, 0.323, 12.28], [-2.212, -0.636, 12.262], [-9.919, 1.28, 12.259], [-4.95, -3.504, 12.263], [-4.402, 6.995, 12.266], [-7.142, 4.125, 12.262], [-2.202, 7.63, 9.499], [-4.956, 4.768, 9.499], [-1.101, 3.815, 9.499], [-7.708, 1.907, 9.499], [-3.854, 0.954, 9.499], [0.0, 0.0, 9.499], [-6.607, -1.907, 9.499], [-6.057, 8.583, 9.499], [-8.81, 5.722, 9.499], [-2.753, 5.404, 8.269], [-5.506, 2.543, 8.269], [-1.652, 1.59, 8.269], [-8.259, -0.318, 8.269], [-4.405, -1.272, 8.269], [-3.854, 9.219, 8.269], [-7.158, -4.133, 8.269], [-6.607, 6.358, 8.269], [-9.36, 3.497, 8.269], [-8.81, -2.543, 7.0], [-3.304, 3.179, 7.0], [-7.708, -6.358, 7.0], [-6.057, 0.318, 7.0], [-2.202, -0.636, 7.0], [-9.911, 1.272, 7.0], [-4.956, -3.497, 7.0], [-4.405, 6.994, 7.0], [-7.158, 4.133, 7.0]]}, "structure_after_dft": {"cell_A": [[-3.304, 11.444, 0.0], [-8.259, -8.583, 0.0], [0.0, 0.0, 28.551]], "symbols": ["Mo", "Se", "Se", "Mo", "Se", "Se", "Mo", "Se", "Se", "Mo", "Se", "Se", "Mo", "Se", "Se", "Mo", "Se", "Se", "Mo", "Se", "Se", "Mo", "Se", "Se", "Mo", "Se", "Se", "Mo", "Se", "Se", "Mo", "Se", "Se", "Mo", "Se", "Se", "Mo", "Se", "Se", "Te", "Te", "Te", "Te", "Te", "Te", "Te", "Te", "Te", "Ni", "Ni", "Ni", "Ni", "Ni", "Ni", "Ni", "Ni", "Ni", "Te", "Te", "Te", "Te", "Te", "Te", "Te", "Te", "Te", "Te", "Te", "Te", "Te", "Te", "Te", "Te", "Te", "Te", "Ni", "Ni", "Ni", "Ni", "Ni", "Ni", "Ni", "Ni", "Ni", "Te", "Te", "Te", "Te", "Te", "Te", "Te", "Te", "Te"], "positions_A": [[-7.722, -6.453, 19.846], [-7.722, -4.552, 21.512], [-7.711, -4.54, 18.193], [-9.373, -3.598, 19.856], [-9.382, -1.696, 21.523], [-9.358, -1.69, 18.207], [-11.023, -0.736, 19.854], [-11.028, 1.172, 21.514], [-11.024, 1.172, 18.193], [-6.064, -3.593, 19.867], [-6.066, -1.694, 21.541], [-6.057, -1.676, 18.235], [-7.72, -0.739, 19.886], [-7.734, 1.176, 21.537], [-7.719, 1.158, 18.228], [-9.377, 2.125, 19.861], [-9.379, 4.04, 21.509], [-9.374, 4.028, 18.189], [-4.414, -0.725, 19.89], [-4.416, 1.187, 21.541], [-4.435, 1.179, 18.234], [-6.079, 2.131, 19.885], [-6.077, 4.05, 21.521], [-6.081, 4.025, 18.205], [-7.726, 4.993, 19.854], [-7.715, 6.897, 21.516], [-7.716, 6.907, 18.196], [-1.111, -0.726, 19.857], [-1.11, 1.182, 21.512], [-1.126, 1.184, 18.193], [-2.771, 2.136, 19.866], [-2.77, 4.044, 21.515], [-2.774, 4.037, 18.195], [-4.425, 4.993, 19.854], [-4.417, 6.899, 21.511], [-4.419, 6.9, 18.188], [-6.065, 7.858, 19.857], [-6.055, 9.76, 21.526], [-6.076, 9.777, 18.211], [-2.212, 7.656, 14.748], [-4.928, 4.778, 14.749], [-1.087, 3.817, 14.743], [-7.702, 1.946, 14.724], [-3.819, 0.948, 14.72], [0.01, 0.013, 14.741], [-6.628, -1.91, 14.719], [-6.06, 8.563, 14.744], [-8.816, 5.721, 14.741], [-2.74, 5.419, 13.488], [-5.485, 2.553, 13.485], [-1.636, 1.597, 13.467], [-8.264, -0.298, 13.484], [-4.403, -1.278, 13.485], [-3.86, 9.227, 13.484], [-7.156, -4.132, 13.468], [-6.6, 6.35, 13.485], [-9.358, 3.508, 13.464], [-8.803, -2.527, 12.234], [-3.284, 3.197, 12.234], [-7.701, -6.35, 12.213], [-6.051, 0.326, 12.24], [-2.203, -0.631, 12.232], [-9.922, 1.283, 12.23], [-4.946, -3.506, 12.233], [-4.4, 6.998, 12.242], [-7.146, 4.131, 12.231], [-2.202, 7.63, 9.558], [-4.956, 4.768, 9.558], [-1.101, 3.815, 9.558], [-7.708, 1.907, 9.558], [-3.854, 0.954, 9.558], [0.0, 0.0, 9.558], [-6.607, -1.907, 9.558], [-6.057, 8.583, 9.558], [-8.81, 5.722, 9.558], [-2.753, 5.404, 8.312], [-5.506, 2.543, 8.312], [-1.652, 1.59, 8.312], [-8.259, -0.318, 8.312], [-4.405, -1.272, 8.312], [-3.854, 9.219, 8.312], [-7.158, -4.133, 8.312], [-6.607, 6.358, 8.312], [-9.36, 3.497, 8.312], [-8.81, -2.543, 7.045], [-3.304, 3.179, 7.045], [-7.708, -6.358, 7.045], [-6.057, 0.318, 7.045], [-2.202, -0.636, 7.045], [-9.911, 1.272, 7.045], [-4.956, -3.497, 7.045], [-4.405, 6.994, 7.045], [-7.158, 4.133, 7.045]]}}], "run_times": ["starting structure from the learned potential PET-MAD, 2 runs (30 to 93 atoms): 18 to 26 s each on 16 vCPUs (Intel Xeon).", "r²SCAN+rVV10 relaxation in our DFT code, 2 runs (30 to 93 atoms): 221 to 1,008 s each on 16 vCPUs (AMD EPYC).", "r²SCAN+rVV10 single point in our DFT code (30 atoms): 77 s on 16 vCPUs (AMD EPYC).", "r²SCAN+rVV10 single points on the whole and its two parts in our DFT code, 2 runs (30 to 93 atoms): 60 to 172 s each on 16 vCPUs (AMD EPYC).", "r²SCAN+rVV10 single point in our DFT code (93 atoms): 212 s on 60 vCPUs (AMD EPYC)."]}